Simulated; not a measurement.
{"step": "CHCC* → CHC* + C*", "face": "Al₃Sc(111)", "about": "Part of a network of reactions for the thermal atomic layer deposition of Al3Sc on itself. The slab was cut from the crystal at rev-vdW-DF2's lattice (a = 4.094 Å), and is 7.3 Å thick, with its lowest 50% of atoms held and Al and Sc outermost. In rev-vdW-DF2 it had the lowest surface energy of 9 endings of 5 low-index faces that aren't polar, each in its smallest cell, at chemical potentials midway between those of the film's equilibria with its two neighbouring solids. In rev-vdW-DF2's tests of this slab with Cl, CO and an adatom, a finer k-mesh than the energies' moved an energy of adsorption by up to 0.03 eV (2.3%), a wider cell (where the site was the same) by 0.04 eV (2.8%), and more held layers by 0.11 eV (7.6%), where the percentages are of those energies' mean size.", "method": "Plane-wave PAW DFT in our DFT code. rev-vdW-DF2 made the structures and vibrations, from starts that learned potentials proposed, and r²SCAN+rVV10, optB88-vdW and RPBE are single points on those structures. optB88-vdW is close kin to rev-vdW-DF2, so their agreement shows little, and RPBE has no dispersion, so it binds large fragments too weakly. A star marks what is adsorbed. Each fragment is alone in its cell on a clean face, where a film that grows is crowded and rough. Energies are electronic, with no zero-point energy unless they say so. The slab is Al48Sc16, with its lowest 32 atoms held, in a cell of 1.16 nm² by 22.5 Å, with a dipole correction. Its k-mesh is 2×2 shifted for structures and 3×3 shifted for energies, which are extrapolated from a Gaussian smearing of 0.2 eV. Each energy had a search for lower electronic states. rev-vdW-DF2's also tested for a magnet, and the other methods have spin only where it found one. Wavenumbers are with the slab held still, so by the reduced mass the stretch of a bond to one of its atoms is too low, by up to about half where that atom is much the lighter. Reactants and products are each at their lowest found, and apart, from runs that aren't among those timed here. Atoms count as bonded within 1.22 times the sum of their covalent radii plus 0.1 Å, and hollows of different stacking aren't told apart.", "search": "The learned potential PET-MAD began 18 scans and 40 guesses with the bonds half made, and refined the lowest, which it also tried at 24 other places. Another learned potential climbed from 32 copies of the lowest tops. DFT tried 1 of the lowest paths, and a lower one may exist. Moves between sites and conformers are taken to be faster than the step. One calculator jumped between all these structures, which is the likely cause of any warning on its trajectory's energy.", "known_errors": ["Against 15 barriers of small molecules on Ru, Rh, Ir and NiAl, derived from measurements (three are those of functionals that match molecular beams, one of them RPBE), the mean absolute error was 0.41 eV (46% of the mean size) in rev-vdW-DF2, 0.50 (55%) in r²SCAN+rVV10, 0.35 (39%) in optB88-vdW and 0.16 (18%) in RPBE. On average rev-vdW-DF2 put the 7 from the gas 0.56 eV (77%) too low, the 5 splittings on the surface 0.29 eV (31%) too low and the 3 recombinations 0.28 eV (22%) too high. In rev-vdW-DF2, 29 differences between them of over 0.2 eV (0.87 on average) were 58% off, and 86% had the right sign. So rev-vdW-DF2 missed our pass mark (0.2 eV and 25%, with differences under 50% off and 85% right in sign). RPBE met it. Trends between faces are barely tested. No measured case had a halogen, a precursor or a large ligand, or was on Mo or a silicide.", "A random 162 steps were searched again on PET-MAD alone, about three times as hard and from another seed. In rev-vdW-DF2 its top was over 0.1 eV lower (about 14% of a typical barrier) in 24, and that much higher in 11. Only 10 of the lower ones were converged saddles that lead to the products, and those were at most 0.5 eV lower.", "As a test of the program alone, VASP made r²SCAN+rVV10 single points on the same structures for 1099 steps of smaller fragments without spin. Its barriers differed from our DFT code's by a mean 0.004 eV (0.6% of their mean size), and by at most 0.03."], "outcome": "The top is a saddle that was converged on DFT's forces, with a negative curvature along its mode. DFT relaxations from its two sides gave the structures before and after it. Those could stop at 0.05 eV/Å, so either may be a shelf and no true minimum.", "top_above_the_reactants_eV": {"rev-vdW-DF2": 1.24, "r²SCAN+rVV10": 1.23, "optB88-vdW": 1.23, "RPBE": 1.59, "range": "0.36 eV, 27% of their mean size (0.01 eV without RPBE)"}, "reaction_energy_eV": {"rev-vdW-DF2": 0.09, "r²SCAN+rVV10": 0.0, "optB88-vdW": 0.02, "RPBE": 0.44, "range": "0.44 eV, 320% of their mean size (0.09 eV without RPBE)", "signs": "too near zero to tell"}, "rates": {"about": "By transition-state theory, at kT/h over the highest in free energy of the top and the two sides, with no tunnelling, diffusion or count of equivalent paths. Where two fragments meet, a constant is per site, and is to be multiplied by both coverages. The adsorbate's atoms vibrate harmonically on a rigid slab, with imaginary modes and those under 50 cm⁻¹ raised to that, which understates the entropy of what is loosely bound.", "°C": [200, 300, 400], "forward": {"rev-vdW-DF2_zero_point_change_to_the_top_eV": -0.09, "rev-vdW-DF2_prefactor_over_the_top_at_300_°C_per_s": "4.8e+12", "log10_rate_constant_per_s": {"rev-vdW-DF2": [0.3, 2.5, 4.1], "r²SCAN+rVV10": [0.5, 2.6, 4.2], "optB88-vdW": [0.5, 2.6, 4.2], "RPBE": [-3.3, -0.5, 1.5], "range": [3.8, 3.1, 2.7], "range_without_RPBE": [0.2, 0.1, 0.1]}}, "backward": {"rev-vdW-DF2_zero_point_change_to_the_top_eV": -0.03, "rev-vdW-DF2_prefactor_over_the_top_at_300_°C_per_s": "9.0e+12", "log10_rate_constant_per_s": {"rev-vdW-DF2": [1.0, 3.1, 4.6], "r²SCAN+rVV10": [0.2, 2.5, 4.1], "optB88-vdW": [0.4, 2.6, 4.2], "RPBE": [1.1, 3.2, 4.7], "range": [0.9, 0.7, 0.6], "range_without_RPBE": [0.8, 0.6, 0.5]}}}, "in_rev-vdW-DF2": {"apart": {"CHCC*": "C to 2 Al and 1 Sc; C to 1 Sc; C to 1 Al and 1 Sc", "C*": "C to 4 Al and 2 Sc", "CHC*": "C to 3 Al and 1 Sc; C to 2 Al and 1 Sc"}, "along_the_path": {"before": {"eV_against_the_top_on_the_structures_mesh": -0.31, "parting_C1–C2_Å": 1.43, "bonded": "C to 2 Al and 2 Sc; C to 3 Al and 1 Sc; C to 2 Al and 1 Sc"}, "top": {"eV_against_the_top_on_the_structures_mesh": 0.0, "parting_C1–C2_Å": 1.88, "bonded": "C to 4 Al and 2 Sc; C to 3 Al and 1 Sc; C to 2 Al and 1 Sc"}, "after": {"eV_against_the_top_on_the_structures_mesh": -1.16, "parting_C1–C2_Å": 3.08, "bonded": "C to 4 Al and 2 Sc; C to 2 Al and 1 Sc (×2)"}}, "at_the_top": {"bonds_to_the_slab_Å": {"C1–Al(s)": [2.12, 2.16, 2.16, 2.23], "C1–Sc(s)": [2.18, 2.21], "C2–Al(s)": [1.96, 2.06, 2.38], "C2–Sc(s)": [2.4], "C3–Al(s)": [2.01, 2.04], "C3–Sc(s)": [2.4]}, "own_bonds_Å": {"C1–C2": 1.88, "C2–C3": 1.52, "C3–H4": 1.11}, "bader_charge_e": -4.93, "bader_charges_e": {"C1": -2.37, "C2": -1.33, "C3": -1.25, "H4": 0.01}, "work_function_eV": {"clean": 4.43, "with_it": 4.2}, "d_band_centre_of_the_bonded_atoms_when_clean_eV": 1.94, "largest_move_of_a_slab_atom_Å": 0.52, "wavenumbers_cm-1": "223i 276 317 401 474 507 539 561 786 914 1045 2901", "structure_Å": "C1 0.00 0.00 -1.05; C2 1.52 0.55 -0.08; C3 1.32 1.78 0.79; H4 1.35 1.62 1.88; Sc(s) 1.47 0.84 -2.46; Al(s) -1.50 0.80 -2.49; Al(s) -0.07 -1.66 -2.43; Sc(s) -1.72 -0.93 -0.08; Al(s) 1.21 -1.37 0.11; Al(s) -0.52 1.78 -0.02; Al(s) 3.08 1.89 -0.24; Sc(s) 1.26 4.01 -0.10"}}, "doubts": ["Some of these results are doubtful; see the notes after them."], "notes_on_the_results": {"doubts": ["C* has an atom of C sunk below the slab's outer ones, and lies 0.60 eV in rev-vdW-DF2 under its lowest pose without that. Sites under a face weren't sought, so another face's or fragment's may have been missed."]}, "run_times": ["a search for a fragment's poses with the learned potential PET-MAD (68 atoms): 318 s on 16 vCPUs (AMD EPYC).", "a search for a step's saddles with the learned potential PET-MAD (68 atoms): 604 s on 16 vCPUs (AMD EPYC).", "rev-vdW-DF2 search for a saddle and its ends in our DFT code, with the learned potential PET-MAD choosing the steps (68 atoms): 402 s on 16 vCPUs (AMD EPYC).", "rev-vdW-DF2 relaxation of a slab in our DFT code (64 atoms): 17 s on 16 vCPUs (AMD EPYC).", "rev-vdW-DF2 single point on a slab in our DFT code, with a search for lower electronic states, 3 runs (64 to 68 atoms): 12 to 166 s each on 16 vCPUs (AMD EPYC).", "r²SCAN+rVV10 single point on a slab in our DFT code, with a search for lower electronic states, 2 runs (64 to 68 atoms): 61 to 69 s each on 16 vCPUs (AMD EPYC).", "optB88-vdW single point on a slab in our DFT code, with a search for lower electronic states, 2 runs (64 to 68 atoms): 22 to 29 s each on 16 vCPUs (AMD EPYC).", "RPBE single point on a slab in our DFT code, with a search for lower electronic states, 2 runs (64 to 68 atoms): 20 to 25 s each on 16 vCPUs (AMD EPYC).", "searches for saddles and their ends with a learned potential, and not DFT (68 atoms): 23 s on one shared H100.", "rev-vdW-DF2 force constants of an adsorbate by finite differences in our DFT code (68 atoms): 185 s on 16 vCPUs (AMD EPYC)."]}